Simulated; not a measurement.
{"formula": "MgVPt6", "space_group": "P4/mmm", "property": "magnetic ordering temperature, exchange couplings and magnons", "method": {"name": "r²SCAN linear response, with a classical Monte Carlo", "program": "The DFT code and UppASD 6.0.2"}, "notes": ["The spins are turned slightly, with all the electrons free to relax, and the energy is mapped on E = −Σ J e·e over pairs of unit vectors, so a positive J favours parallel spins.", "The Curie–Weiss temperature is much rougher than an ordering temperature, and can have the wrong sign where couplings compete.", "A coupling's neighbours are the number of such pairs that an atom of its first site has, on average.", "The values leave out spin–orbit coupling.", "The remaining notes are on the crystal's structure and ground state.", "r²SCAN can give a metal moments that are too large, or that the real one lacks, and can choose the wrong order."], "caution": "Some of these results are doubtful; see the notes after them.", "values": {"neel_temperature_K": 150, "mean_field_temperature_K": 266, "curie_weiss_temperature_K": 206, "model_keeps_the_order": true, "magnon_bandwidth_meV": 372, "fastest_magnon_speed_km_per_s": 24, "slowest_magnon_speed_km_per_s": 12, "mean_spins_with_what_they_induce_μB": {"V": 0.77}, "chief_couplings": [{"pair": "V–V", "distance_Å": 3.91, "neighbours": 4, "spins": "parallel", "J_meV": 9.3}, {"pair": "V–V", "distance_Å": 5.52, "neighbours": 4, "spins": "parallel", "J_meV": 12.7}, {"pair": "V–V", "distance_Å": 7.81, "neighbours": 4, "spins": "parallel", "J_meV": -2.1}, {"pair": "V–V", "distance_Å": 7.81, "neighbours": 2, "spins": "opposed", "J_meV": -0.8}, {"pair": "V–V", "distance_Å": 8.74, "neighbours": 8, "spins": "parallel", "J_meV": -1.3}, {"pair": "V–V", "distance_Å": 8.74, "neighbours": 8, "spins": "opposed", "J_meV": 0.4}, {"pair": "V–V", "distance_Å": 9.57, "neighbours": 8, "spins": "opposed", "J_meV": -0.8}, {"pair": "V–V", "distance_Å": 11.05, "neighbours": 4, "spins": "parallel", "J_meV": -2.9}, {"pair": "V–V", "distance_Å": 11.05, "neighbours": 8, "spins": "opposed", "J_meV": -0.2}]}, "structure": {"cell": {"a": 3.906, "c": 7.817}, "sites": [["Mg", "1a", 0, 0, 0], ["V", "1b", 0, 0, 0.5], ["Pt", "1c", 0.5, 0.5, 0], ["Pt", "1d", 0.5, 0.5, 0.5], ["Pt", "4i", 0, 0.5, 0.2572]], "relaxed_in": "r²SCAN", "starting_structure": "a calculated one from the Alexandria database"}, "ground_state": {"method": "r²SCAN", "program": "dft", "energy_above_hull_meV_per_atom": 0, "magnetic_order": "antiferromagnetic"}, "notes_on_the_results": {"notes": ["In this calculation it is a metal.", "All of one atom's couplings add up to: V +68.8 meV. In such a sum each counts as positive where it favours this order. The model fades them out between 12 and 24 Å, and each sum is of the faded ones, though the chief couplings are given whole. In the model, parallel spins lie 7.7 meV per spin above this order, with the structure held.", "In the model this order is stable against every small turn, so no spiral, canting or other order lies lower.", "Moments this small change their size as they turn, which the model leaves out, so the temperatures may be wrong by a factor of two or more. Couplings that oppose this order cancel 35% of those that favour it. The Monte Carlo's figure is sensitive to errors in that share.", "The magnons are from linear spin-wave theory without anisotropy. The higher magnons would be broadened by the electrons' spin flips. The model holds these small moments at a fixed size, so its magnons may be far off.", "The response is on a k-mesh of 400 points, with a smearing of 0.1 eV.", "A metal's distant couplings converge slowly. In our test on 142 metals of up to 16 atoms, by the force theorem, a k-mesh 1.5 times as fine, with the couplings faded out by 36 Å, changed the mean-field temperature by a median 1%. It changed those stiffnesses and magnon speeds that we would give as values by a median 3%, and one in ten by over 14%, and it reversed the order's stability against small turns in 9 of the metals."]}, "run_times": {"this_property": ["r²SCAN single point (16 atoms, 64 k-points, spin-polarised, light settings): 25 s on 4 vCPUs (AMD EPYC).", "r²SCAN single point with exchange couplings (16 atoms, 400 k-points, spin-polarised): 4.6 min on 16 vCPUs (Intel Xeon).", "UppASD, classical Heisenberg Monte Carlo temperature scan with the model's ground state and spin waves (2 spins and 470 couplings per cell, supercells of some thousands of spins): 3.6 min on 2 vCPUs (AMD EPYC).", "Together these used 82 vCPU-minutes."]}}